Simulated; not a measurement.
{"formula": "LiTlSnSe2", "space_group": "C2/m", "property": "Bader charges", "method": {"name": "r²SCAN+rVV10, with Bader's analysis of the density", "program": "our DFT code", "known_error": "In our tests on over 100 crystals, our DFT code's and VASP's mean charges of an element differed by 0.01 e in the median, and by about 0.3 e at most, in perchlorates, where our DFT code's match a calculation with all the electrons."}, "notes": ["Sites are numbered by element in the order of the structure's list, and are given only where an element's atoms differ by 0.05 e or more.", "A Bader charge is not an oxidation state: in a salt it's usually smaller, and in an alloy it also counts how the atoms share the space.", "Our own script averages the atoms' charges, and gives any maximum of the density on a bond between two like atoms of a non-metal or metalloid to those atoms.", "The values leave out spin–orbit coupling.", "The remaining notes are on the crystal's structure and ground state.", "Without spin–orbit coupling, a narrow gap in r²SCAN+rVV10 of a compound of Sb, Te, Hg or Tl can be too wide as well as too narrow."], "values": {"mean_charges_e": {"Li": 0.88, "Tl": 0.5, "Sn": 0.8, "Se": -1.09}, "charges_of_unlike_sites_e": {"Se1": -1.06, "Se2": -1.12}, "mean_basin_volumes_Å3": {"Li": 3.7, "Tl": 30.8, "Sn": 28.6, "Se": 35.8}}, "structure": {"cell": {"a": 16.46, "b": 4.142, "c": 10.002, "beta": 127.75}, "sites": [["Li", "4i", 0.0687, 0, 0.1825], ["Tl", "4i", 0.1972, 0, 0.6523], ["Sn", "4i", 0.4158, 0, 0.2146], ["Se", "4i", 0.1337, 0, 0.0025], ["Se", "4i", 0.3826, 0, 0.6411]], "relaxed_in": "r²SCAN+rVV10", "starting_structure": "a calculated one from the Alexandria database"}, "ground_state": {"method": "r²SCAN+rVV10", "program": "our DFT code", "energy_above_hull_meV_per_atom": 29, "magnetic_order": "none"}, "run_times": {"this_property": ["Our DFT code, r²SCAN+rVV10 single point with Bader charges (10 atoms, 135 k-points): 47 s on 4 vCPUs (Intel Xeon)."]}}